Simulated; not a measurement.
{"formula": "Y2Ni3AuSi4", "space_group": "P-4m2", "property": "optical response and colour of a metal", "method": {"name": "r²SCAN", "program": "dft", "known_error": "In our tests on 21 metals, its reflectance near 633 nm missed the measured one by 4 percentage points in the median, but by 19 to 28 in copper, TiN and AuAl₂, and in an earlier test by 38 in VN."}, "notes": ["The spectrum is that of independent particles, without local fields or spin–orbit coupling. The free electrons' damping isn't calculated, but taken as 0.1 eV. The transitions between bands are smeared by 0.1 eV, and their lifetimes, which would smooth peaks and dips, are left out.", "A reflectance is a flat surface's at normal incidence, and the colour is that of its mirror reflection in daylight. They and ε are means over polarisations. The film is free-standing and has that mean ε, and the sunlight is AM1.5G. The sphere is far smaller than the wavelength, and a value for a range is a mean over photon energy.", "The lowest plasmon is taken as the first energy at which ε₁ rises through zero with an ε₂ under 2, or under 5 if that zero is sharp. The strongest peak of energy loss can lie far higher. Over 8 eV ε₁ often grazes zero, so the plasmon can be many eV wide, and another zero could have counted. Its energy hasn't been tested against measurement."], "values": {"unscreened_plasma_energy_of_free_electrons_eV": 4.95, "least_unscreened_plasma_energy_over_polarisations_eV": 3.98, "polarisation_of_plasmon_and_onset": "across c", "lowest_plasmon_eV": 17.52, "interband_onset_eV": null, "reflectance_percent": {"450 nm": 46, "550 nm": 45, "633 nm": 47, "650 nm": 48}, "permittivity_at_633_nm": {"ε1": 0.19, "ε2": 13}, "interband_ε2": {"0.5 eV": 33, "0.75 eV": 27, "1 eV": 22, "1.25 eV": 21, "1.5 eV": 19, "2 eV": 12, "3 eV": 12, "5 eV": 9.0}, "colour_CIELAB": {"L*": 73, "a*": 2, "b*": 0, "C*": 2}, "sunlight_absorbed_by_an_opaque_piece_percent": 45, "daylight_through_a_10_nm_film_percent": 33, "width_of_hyperbolic_range_eV": 0.0, "absorption_of_a_small_sphere_in_water_um2_per_um3": {"400 to 700 nm": 17, "700 to 1350 nm": 7.6}, "mean_interband_ε2_from_800_to_2500_nm": 24}, "structure": {"cell": {"a": 4.001, "c": 9.659}, "sites": [["Y", "2g", 0, 0.5, 0.2604], ["Ni", "1a", 0, 0, 0], ["Ni", "2g", 0, 0.5, 0.6178], ["Au", "1b", 0.5, 0.5, 0], ["Si", "1c", 0.5, 0.5, 0.5], ["Si", "1d", 0, 0, 0.5], ["Si", "2g", 0, 0.5, 0.8522]], "relaxed_in": "r²SCAN", "starting_structure": "a guess, made by putting other elements into a known structure and scaling its cell"}, "ground_state": {"method": "r²SCAN", "program": "dft", "energy_above_hull_meV_per_atom": 5, "magnetic_order": "none"}, "notes_on_the_results": {"notes": ["The free electrons' plasma energy is 4.95 eV (5.4 across c and 4.0 along c). The plasmon is given for light polarised across c, where the crystal conducts best. That polarisation's ε₁ first rises through zero at 1.69 eV, but with an ε₂ of 12 that is too damped to count as a plasmon. The lowest zero that is sharp, or has little loss, is the plasmon at 17.52 eV.", "For light polarised across c, the ε₂ of the transitions between bands is already over 1 at 0.3 eV, the lowest energy that is looked at, so no onset is given. A clear window, in which it stays under 1 just above the plasmon, is looked for only where the plasmon lies under 5 eV.", "At 633 nm, by axis, ε is 2.8 + 13i across c and −5.0 + 13i along c. Depending on the polarisation, it reflects 43% across c and 56% along c, a contrast of 14 points by the unrounded values.", "The absorption of a small sphere of it in water has no strong, clear peak between 0.5 and 5 eV, but rises to 48 μm² per μm³ by 5 eV. The sphere's plasmon needs ε₁ near −3.5 and a small ε₂.", "From 4.55 eV to 5.87 eV, ε₁ is negative for one polarisation and positive for another, and that is the widest of several such stretches. But to count as hyperbolic it has to be larger in size than ε₂ in both, and no such range is 0.05 eV wide. Within that stretch it comes nearest at 5.12 eV, where ε is 1.2 + 9.3i across c and −0.75 + 8.0i along c."]}, "run_times": {"this_property": ["r²SCAN single point with independent-particle optics (10 atoms, 384 k-points, 192-point k-mesh for the optics, 131 bands, k·p interpolation between the k-points): 88 s on 4 vCPUs (AMD EPYC)."]}}